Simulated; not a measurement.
{"formula": "CaVSeO6", "space_group": "P-31c", "property": "magnetic ground state among collinear orders", "method": {"name": "r²SCAN", "program": "dft", "known_error": "On insulators without a U in our tests, it told rightly whether a magnet has a net moment or is an antiferromagnet in 124 of 135, missed measured ordered moments by 0.4 μB on average, and gave an order to 9 of 22 that really have none. Its competing phases and elements may have used any of our builds. Put on one zero, their energies agreed within 0.13 meV per atom in nine of ten, but about one magnetic run in fifty ended in another state."}, "notes": ["The moments are spins alone, and a site's is that within a sphere whose radius is about 0.4 of its atom's shortest bond."], "caution": "Some of these results are doubtful; see the notes after them.", "values": {"magnetic_order": "antiferromagnetic", "kind_of_order_is_decided_in_this_method": true, "net_moment_μB_per_formula_unit": 0.0, "site_moments_μB": {"V": [0.71, -0.71]}, "list_of_orders": [{"order": "spins opposed in 2/3 of the V–V pairs at 4.96 Å and 1/3 at 5.76 Å", "energy_meV_per_magnetic_atom": -13.5}, {"order": "the ground state's order (spins opposed in 2/3 of the V–V pairs at 4.96 Å and half at 5.76 Å)", "energy_meV_per_magnetic_atom": -13.5}, {"order": "spins opposed in 2/3 of the V–V pairs at 4.96 Å and 2/3 at 5.76 Å", "energy_meV_per_magnetic_atom": -13.5}, {"order": "parallel spins", "energy_meV_per_magnetic_atom": 0}]}, "structure": {"cell": {"a": 4.958, "c": 9.994}, "sites": [["Ca", "2b", 0, 0, 0], ["V", "2c", "1/3", "2/3", 0.25], ["Se", "2d", "2/3", "1/3", 0.25], ["O", "12i", 0.0164, 0.3907, 0.6464]], "relaxed_in": "r²SCAN", "starting_structure": "a calculated one from the Alexandria database"}, "ground_state": {"method": "r²SCAN", "program": "dft", "energy_above_hull_meV_per_atom": 140}, "notes_on_the_results": {"notes": ["By their coarse meshes of k-points, the list's energies can be several meV off.", "Spins are opposed in 2/3 of the V–V pairs at 4.96 Å and in half at 5.76 Å.", "This is the lowest state found from seven collinear starts. The list's distances and energies, per V, are from rougher runs with fewer k-points, on the structure relaxed from parallel spins. With the two compared states relaxed and with the full k-points, this state lies 15.0 meV per V below parallel spins. The list leaves out further states, from 0.0 up.", "In its magnetic order, a distortion strains the crystal by up to 0.2%, which is averaged out in the structure that is given.", "Without a U, the gap in r²SCAN of a compound with moments on an open d shell can be several times too narrow."]}}